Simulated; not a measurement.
{"formula": "NbFeAs", "space_group": "Pnma", "property": "orbital make-up of the electronic states", "method": {"name": "r²SCAN, with Löwdin's projections of the states", "program": "our DFT code", "known_error": "In our tests on 61 crystals, our DFT code and VASP agreed within 0.05 eV on a centre and 1 point on a share nine times in ten, but another choice of orbitals often changes a share by 10 to 60% of itself, and typically moves a centre by 0.1 eV, or by 0.3 for an early metal's d and 0.7 for a metal's p."}, "notes": ["Our DFT code projects the states on free atoms' orbitals, made orthogonal by Löwdin's method, and our own script averages over energy, so counts and shares are approximate.", "A shell's centre is the mean energy of the middle 80% of its filled states, over all its element's atoms, and its marks are the means around their 10% and 90% points. Its count includes its share of the bonds, so a formally empty shell has one too.", "Energies are from the Fermi level, and states are counted down to −12 eV, or −17 for Nb 4d, As 4s and As 4p. A shell may have gaps between its marks, so its centre is a mean and needn't be a level. Weight in a distant band can pull a mark far out, and the centre too.", "Densities of states are of both spins, and are converged to about 5%, except beside narrow peaks and in dips. Those at the Fermi level are averaged over about 0.1 eV, so beside a steep edge they take in its tail.", "The rest of the states lies in shells that aren't named, such as most elements' outer s, or in no orbital, as between the atoms. Most metals' empty p shells aren't projected on, so their neighbours' counts and shares take in part of that weight.", "The remaining notes are on the crystal's structure and ground state.", "r²SCAN puts the magnetic metals Cr, Fe and Co too low in energy beside many of their compounds, so one that has been made can seem unstable, most of all where that element is among its competing phases.", "r²SCAN can give a metal moments that are too large, or that the real one lacks, and can choose the wrong order."], "caution": "The crystal's structure or ground state is in some doubt; see the notes after the results.", "structure": {"cell": {"a": 6.429, "b": 3.578, "c": 7.654}, "sites": [["Nb", "4c", 0.0412, 0.25, 0.1642], ["Fe", "4c", 0.1305, 0.25, 0.556], ["As", "4c", 0.2586, 0.25, 0.8618]], "relaxed_in": "r²SCAN", "starting_structure": "a calculated one from the Open Quantum Materials Database"}, "values": {"filled_shells": {"Nb 4d": {"electrons_per_atom": 4.5, "centre_eV": -3.06, "lower_mark_eV": -7.5, "upper_mark_eV": -0.6}, "Fe 3d": {"electrons_per_atom": 6.8, "centre_eV": -3.02, "lower_mark_eV": -5.2, "upper_mark_eV": -1.0}, "As 4s": {"electrons_per_atom": 1.4, "centre_eV": -13.13, "lower_mark_eV": -13.8, "upper_mark_eV": -10.4}, "As 4p": {"electrons_per_atom": 3.7, "centre_eV": -5.45, "lower_mark_eV": -7.3, "upper_mark_eV": -2.8}}, "states_at_the_fermi_level_per_eV_per_atom": 0.55, "mean_states_per_eV_per_atom_in_ranges_from_the_fermi_level": {"−1.5 to 0 eV": 0.54, "−0.3 to 0 eV": 0.6, "0 to 0.3 eV": 0.67, "0 to 1.5 eV": 0.97}, "shares_at_the_fermi_level_percent": {"Nb 4d": 46, "Fe 3d": 43, "As 4p": 6, "As 4s": 1, "the rest": 5}, "states_at_the_fermi_level_per_eV_per_atom_of_its_element": {"Nb 4d": 0.76, "Fe 3d": 0.71, "As 4s": 0.014, "As 4p": 0.1}}, "ground_state": {"method": "r²SCAN", "program": "our DFT code", "energy_above_hull_meV_per_atom": 135, "magnetic_order": "antiferromagnetic"}, "notes_on_the_results": {"notes": ["Within 1.5 eV of the Fermi level the density of states, per eV and atom and averaged over about 0.1 eV, is highest (1.20) at +1.15 eV. Within 1.5 eV of the Fermi level it is lowest (0.42) at −1.00 eV.", "The remaining notes are on the crystal's structure and ground state.", "Another structure of this formula, one built by analogy with a form of NbFeSb, in space group F-43m, lies 56 meV per atom below the crystal.", "In its magnetic order, a distortion strains the crystal by up to 0.4% and shifts atoms by up to 0.02 Å, which is averaged out in the structure that is given."]}, "run_times": {"this_property": ["Our DFT code, r²SCAN single point with density of states (24 atoms, 160 k-points, 882-point k-mesh for the density of states, spin-polarised): 13 min on 16 vCPUs (AMD EPYC)."]}}